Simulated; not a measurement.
{"formula": "RuAgZn2", "space_group": "P4/mmm", "property": "Bader charges", "method": {"name": "r²SCAN, with Bader's analysis of the density", "program": "our DFT code", "known_error": "In our tests on over 100 crystals, our DFT code's and VASP's mean charges of an element differed by 0.01 e in the median, and by about 0.3 e at most, in perchlorates, where our DFT code's match a calculation with all the electrons."}, "notes": ["A Bader charge is not an oxidation state: in a salt it's usually smaller, and in an alloy it also counts how the atoms share the space.", "Our own script averages the atoms' charges, and gives any maximum of the density on a bond between two like atoms of a non-metal or metalloid to those atoms.", "Electrons between the atoms, as in an electride, count as an atom's unless the density has a maximum there."], "values": {"mean_charges_e": {"Ru": -0.43, "Ag": -0.22, "Zn": 0.33}, "mean_basin_volumes_Å3": {"Ru": 17.4, "Ag": 16.0, "Zn": 11.6}}, "structure": {"cell": {"a": 4.16, "c": 3.272}, "sites": [["Ru", "1a", 0, 0, 0], ["Ag", "1c", 0.5, 0.5, 0], ["Zn", "2e", 0, 0.5, 0.5]], "relaxed_in": "r²SCAN", "starting_structure": "a calculated one from the Alexandria database"}, "ground_state": {"method": "r²SCAN", "program": "our DFT code", "energy_above_hull_meV_per_atom": 62, "magnetic_order": "none"}, "run_times": {"this_property": ["Our DFT code, r²SCAN single point with Bader charges (4 atoms, 3,718 k-points): 22 s on 4 vCPUs (AMD EPYC)."]}}